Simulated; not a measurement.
{"formula": "Mn2Fe2IrPtAl2", "space_group": "P-4m2", "property": "relaxed structure and formation energy", "method": {"name": "r²SCAN", "program": "dft", "known_error": "On magnetic metals in our tests, it missed measured formation enthalpies by 0.08 eV per atom and volumes by 2% on average. Its competing phases and elements may have used any of our builds. Put on one zero, their energies agreed within 0.13 meV per atom in nine of ten, but about one magnetic run in fifty ended in another state."}, "notes": ["A learned potential took the relaxation's first steps, and DFT finished it. No distortion of lower symmetry was looked for, except any that an order of spins or orbitals brings, so the crystal may be unstable against one.", "The values with spin–orbit coupling rest on a further run, with no atom moved and the spins started along c. All the others leave it out.", "The hull is built from a list of measured and predicted phases of these elements, in the same method. Most of those were relaxed by a learned potential and then loosely by DFT, which in a few left the potential's cell as it was.", "In our tests the cohesive energies of 22 transition metals missed by 0.4 eV per atom on average, and a compound carries its elements' errors in proportion.", "The states at the Fermi level are averaged over about 0.1 eV.", "A label such as Fe1 counts that element's sites, in the structure's order.", "Our list of phases has no other structure of this formula, so none was compared.", "r²SCAN puts the magnetic metals Cr, Fe and Co too low in energy beside many of their compounds, so one that has been made can seem unstable, most of all where that element is among its competing phases. In our tests, the formation energies of CoSb, Co₂P, Zr₂Co, HfCo₂, FeGe, FeSi and Cr₃Si lay about 0.1 to 0.2 eV per atom above measured ones, but those of Pt's alloys with Cr or Fe (CrPt₃, FePt, FePt₃ and Fe₃Pt) lay about as far below.", "r²SCAN can give a metal moments that are too large, or that the real one lacks, and can choose the wrong order."], "caution": "Some of these results are doubtful; see the notes after them.", "structure": {"cell": {"a": 4.062, "c": 6.568}, "sites": [["Mn", "2g", 0, 0.5, 0.2461], ["Fe", "1a", 0, 0, 0], ["Fe", "1c", 0.5, 0.5, 0.5], ["Ir", "1b", 0.5, 0.5, 0], ["Pt", "1d", 0, 0, 0.5], ["Al", "2g", 0, 0.5, 0.7533]], "relaxed_in": "r²SCAN", "before_relaxation": {"source": "a calculated one from the Open Quantum Materials Database", "space_group": "P-4m2", "cell": {"a": 4.178, "c": 5.899}, "sites": [["Mn", "2g", 0, 0.5, 0.2453], ["Fe", "1a", 0, 0, 0], ["Fe", "1c", 0.5, 0.5, 0.5], ["Ir", "1b", 0.5, 0.5, 0], ["Pt", "1d", 0, 0, 0.5], ["Al", "2g", 0, 0.5, 0.7525]]}}, "values": {"formation_energy_eV_per_atom": -0.478, "energy_above_hull_meV_per_atom": 108, "cohesive_energy_eV_per_atom": 4.95, "band_gap_eV": 0.0, "states_at_fermi_level_per_eV_per_atom": 0.41, "unenhanced_sommerfeld_coefficient_mJ_per_K2_per_mol_of_atoms": 0.97, "density_g_per_cm3": 10.16, "volume_Å3_per_atom": 13.55, "magnetic_order": "ferrimagnetic", "kind_of_order_is_decided_in_this_method": true, "net_moment_μB_per_formula_unit": 0.08, "formation_energy_with_spin_orbit_eV_per_atom": -0.472, "band_gap_with_spin_orbit_eV": 0.0, "states_at_fermi_level_with_spin_orbit_per_eV_per_atom": 0.43, "dimensions_of_bonding": 3, "is_polar": false, "nearest_neighbours_Å": {"Fe–Al": 2.6, "Mn–Fe": 2.6, "Mn–Ir": 2.6, "Pt–Al": 2.63}, "neighbours": {"Mn": "4 Fe (2 at 2.60 and 2 at 2.63 Å), 2 Ir at 2.60 Å, 2 Pt at 2.63 Å and 4 Al at 2.87 Å", "Fe1": "4 Mn at 2.60 Å, 4 Al at 2.60 Å and 4 Ir at 2.87 Å", "Fe2": "4 Al at 2.63 Å, 4 Mn at 2.63 Å and 4 Pt at 2.87 Å", "Ir": "4 Mn at 2.60 Å, 4 Al at 2.60 Å and 4 Fe at 2.87 Å", "Pt": "4 Al at 2.63 Å, 4 Mn at 2.63 Å and 4 Fe at 2.87 Å", "Al": "4 Fe (2 at 2.60 and 2 at 2.63 Å), 2 Ir at 2.60 Å, 2 Pt at 2.63 Å and 4 Mn at 2.87 Å"}, "lowest_mixture_of_other_formulas": [{"formula": "Fe", "share_of_atoms": 0.25}, {"formula": "MnPtAl", "space_group": "P6_3/mmc", "share_of_atoms": 0.225, "formation_energy_eV_per_atom": -0.828, "structure_is_from": "the Materials Project"}, {"formula": "Mn3Pt", "space_group": "I4/mmm", "share_of_atoms": 0.2, "formation_energy_eV_per_atom": -0.479, "structure_is_by_analogy": true}, {"formula": "MnIr2Al4", "space_group": "R-3m", "share_of_atoms": 0.175, "formation_energy_eV_per_atom": -0.848, "structure_is_from": "Alexandria"}, {"formula": "IrAl", "space_group": "Pm-3m", "share_of_atoms": 0.15, "formation_energy_eV_per_atom": -1.037, "structure_is_from": "the Materials Project"}], "energy_above_that_mixture_meV_per_atom": 108}, "notes_on_the_results": {"notes": ["The formation energy is relative to antiferromagnetic δ-Mn (lower in r²SCAN than its usual form), ferromagnetic bcc Fe, fcc Ir, fcc Pt and fcc Al.", "A non-collinear magnetic order, of which none was calculated, is likely to be lower.", "In its magnetic order, a distortion shifts atoms by up to 0.02 Å, which is averaged out in the structure that is given."]}, "run_times": {"relaxation_and_ground_state": ["The learned potential PET-OMat, first guess at the structure, which DFT may not use (8 atoms): 10 s on 4 vCPUs (Intel Xeon).", "r²SCAN single point, 11 runs (8 atoms, spin-polarised): from 29 s (294 k-points, light settings) to 5.4 min (288 k-points, light settings) on 4 vCPUs, summing to 21 min.", "r²SCAN relaxation, with its SCF unconverged, 2 runs (8 atoms, spin-polarised): 1.8 min (392 k-points) and 6.6 min (810 k-points, 2 steps) on 16 vCPUs (Intel Xeon).", "r²SCAN relaxation, 2 runs (8 atoms, spin-polarised): 5.0 min (810 k-points, 4 steps) and 6.0 min (392 k-points, 9 steps) on 16 vCPUs.", "r²SCAN single point, 17 runs (8 atoms, spin-polarised): from 14 s (294 k-points, light settings) to 64 s (810 k-points) on 4 vCPUs (Intel Xeon), summing to 8.6 min.", "r²SCAN single point, 9 runs (spin-polarised): from 10 s (16 atoms, 144 k-points, light settings) to 31 s (16 atoms, 147 k-points, light settings) on 16 vCPUs, summing to 2.6 min.", "r²SCAN relaxation, 7 runs (spin-polarised): from 11 s (8 atoms, 384 k-points, 5 steps) to 1.7 min (16 atoms, 192 k-points, 11 steps) on 16 vCPUs, summing to 4.4 min.", "r²SCAN single point with band energies (8 atoms, 810 k-points, bands at 342 k-points, spin-polarised): 20 s on 16 vCPUs (AMD EPYC).", "r²SCAN single point with density of states (8 atoms, 245 k-points, 1,960-point k-mesh for the density of states, spin-polarised): 16 s on 16 vCPUs (Intel Xeon).", "r²SCAN+SOC single point with density of states (8 atoms, 245 k-points, 1,960-point k-mesh for the density of states): 87 s on 16 vCPUs (Intel Xeon).", "Together these used 9.6 vCPU-hours."]}}